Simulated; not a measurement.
{"formula": "Zr5AlSn3", "space_group": "P6_3/mcm", "property": "surface energy and work function", "of": {"face": "(0 0 0 1)", "terminations": ["2 Zr (out of Zr2Al), with Zr3Sn3 at 1.47 Å beneath it as cut", "Al (out of Zr2Al), with Zr3Sn3 at 1.47 Å beneath it as cut"]}, "method": {"name": "r²SCAN on a slab", "program": "dft", "known_error": "In our r²SCAN tests, work functions were 0.2 eV too low on average and up to 0.7 (37 faces of 16 crystals), and five elements' mean surface energies within 21% of measurement; compounds' are untested."}, "notes": ["The surface stress is rough: in our test on one face of a metal, it went from 0.8 to 1.9 N/m with the mesh and the thickness.", "The cut shares one plane's atoms unevenly between the two sides, and a face that ends in a whole plane can have very different values.", "The cut breaks 21.3 Zr–Zr (2.95 to 3.77 Å), 18.3 Zr–Sn (3.08 to 3.12 Å), 4.6 Sn–Sn (3.56 Å), 4.6 Zr–Al (2.77 Å) and 1.5 Al–Al (2.95 Å) bonds per nm², for the two new faces together.", "The slab's two sides differ, so its energy and stress are their means, and any pair of numbers is in the order of the terminations.", "The slab is bare and stoichiometric. A learned potential (PET-OMat) chose its cut and starting positions, from which r²SCAN relaxed it, with its middle held. A reconstruction may have been missed, and no other thickness was tried.", "The values leave out spin–orbit coupling."], "values": {"mean_surface_energy_J_per_m2": 1.69, "work_function_eV": [3.0, 4.17], "mean_tensile_surface_stress_averaged_over_directions_N_per_m": 1.5, "outer_atoms_move_out_from_slab_middle_A": [{"Zr": -0.19}, {"Al": -0.03}]}, "structure": {"cell": {"a": 8.712, "c": 5.895}, "sites": [["Zr", "4d", "1/3", "2/3", 0], ["Zr", "6g", 0.2692, 0, 0.25], ["Al", "2b", 0, 0, 0], ["Sn", "6g", 0.6141, 0, 0.25]], "relaxed_in": "r²SCAN", "starting_structure": "a measured one from the Crystallography Open Database", "slab": {"atoms": 36, "thickness_A": 11.8, "surface_cell": {"a": 8.71, "b": 8.71, "gamma": 120.0}}}, "ground_state": {"method": "r²SCAN", "program": "dft", "energy_above_hull_meV_per_atom": 0, "magnetic_order": "none"}, "notes_on_the_results": {"notes": ["Another cut of this face gives 1.73 J/m², as the mean of its two sides.", "Another cut of this face gives 1.7 J/m²."]}, "run_times": {"this_property": ["The learned potential PET-OMat, first guess at the structure, which DFT may not use (18 atoms): 14 s on 4 vCPUs (AMD EPYC).", "The learned potential PET-OMat, screening and relaxations of candidate slabs, 4 runs: from 72 s (at most 112 atoms, 1 face) to 3.4 min (at most 112 atoms, 11 faces) on 16 vCPUs (AMD EPYC), summing to 7.9 min.", "r²SCAN relaxation in a fixed cell, 6 runs (cell with vacuum): from 36 s (36 atoms, 35 k-points, 5 steps) to 6.2 min (108 atoms, 12 k-points, 8 steps) on 16 vCPUs (AMD EPYC), summing to 14 min.", "r²SCAN single point, 11 runs: from 15 s (18 atoms, 539 k-points) to 4.8 min (108 atoms, 24 k-points, cell with vacuum) on 16 vCPUs (AMD EPYC), summing to 18 min.", "Together these used 11 vCPU-hours.", "These runs were for 6 cuts of its faces together."]}}